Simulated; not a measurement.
{"formula": "V2CP", "space_group": "P6_3/mmc", "property": "pair of antisites", "of": {"defect": "C and P on each other's sites", "charge": 0}, "method": {"name": "r²SCAN supercell, relaxed in a fixed cell", "program": "dft", "known_error": "It wasn't checked against measurement; in our tests larger cells changed it by up to 0.52 eV, and may change it by more where the two atoms aren't neighbours or leave their sites."}, "notes": ["Two nearby atoms of unlike elements, from among C and P, were exchanged in a supercell of 96 atoms that repeats every 10.6 Å, and all atoms were relaxed in the fixed cell."], "caution": "Some of these results are doubtful; see the notes after them.", "values": {"energy_to_exchange_two_nearby_atoms_eV": 3.26}, "structure": {"cell": {"a": 3.067, "c": 10.817}, "sites": [["V", "4f", "1/3", "2/3", 0.5984], ["C", "2a", 0, 0, 0], ["P", "2c", "1/3", "2/3", 0.25]], "relaxed_in": "r²SCAN", "starting_structure": "a calculated one from the Materials Project"}, "ground_state": {"method": "r²SCAN", "program": "dft", "energy_above_hull_meV_per_atom": 0, "magnetic_order": "none"}, "notes_on_the_results": {"notes": ["The pair is C–P (3.23 Å), whose exchange takes 3.26 eV.", "The mean distance to the atoms that were nearest to each site goes from 2.07 to 2.26 Å with P on C's site (6 V) and from 2.41 to 2.30 Å with C on P's site (6 V).", "A learned potential (PET-OMat) gave DFT its first guess, and found no other low minimum by pushing the atoms around this pair, leaving aside any in which it goes back. The relaxation kept any symmetry that the pair has, which may be all that stops its atoms from going back."]}, "run_times": {"this_property": ["The learned potential PET-OMat, relaxations of a supercell with an antisite pair (96 atoms, 1 defect position): 38 s on 16 vCPUs (AMD EPYC).", "r²SCAN relaxation in a fixed cell, 2 runs (96 atoms, 3×3×3 k-mesh, 5 steps): 98 s to 2.4 min each on 16 vCPUs (AMD EPYC).", "r²SCAN single point, 3 runs (96 atoms): from 2.5 min (3×3×3 k-mesh, spin-polarised) to 6.5 min (6×6×6 k-mesh) on 16 vCPUs (AMD EPYC), summing to 12 min.", "r²SCAN single point, 2 runs (8 atoms): 6 s (324 k-points) and 16 s (2,592 k-points) on 4 vCPUs (AMD EPYC).", "Together these used 4.4 vCPU-hours.", "Its runs, timed or not, include those on the perfect crystal."]}}